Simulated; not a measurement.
{"series": "Responses to fields and strains: Wurtzites with 1 La on cation sites, in a cell of 48 formula units, stress-free", "what_changes": "the host", "about": "These values are gathered from the members' own records, and the series may have further members that aren't given here. A pair of members is compared in the methods that have both. The methods disagree on it if two put it in opposite orders, each by more than any stated margin, and it's otherwise too close to tell if one is within that margin. Signs are counted likewise. A percentage is null where the mean size is within the margin. Agreement between methods doesn't show that they're right.", "quantities": [{"quantity": "the wurtzite phase's static permittivity along c", "methods_and_checks": [{"for": ["Al0.75Sc0.25N", "Al0.67Sc0.33N", "Al0.83Sc0.17N"], "about": "DFT, for one domain at 0 K, from structures that the learned potential PET-MAD proposed. Each functional has its own relaxations. Against measurements, the static permittivity of stress-free cells in r²SCAN+rVV10 had errors of −35 to +15% (9 values) in AlN and its alloys."}, {"for": ["Ga0.75Sc0.25N"], "about": "DFT, for one domain at 0 K, from structures that the learned potential PET-MAD proposed. Each functional has its own relaxations. Against measurements, the static permittivity of stress-free cells in r²SCAN+rVV10 had errors of +0 to +1% (2 values) in GaN."}], "members": [{"member": "Al0.75Sc0.25N", "r²SCAN+rVV10": 12.56, "r²SCAN": 12.58, "PBEsol": 13.42, "LDA": 13.21, "HSE06": 12.4}, {"member": "Al0.67Sc0.33N", "r²SCAN+rVV10": 13.59, "r²SCAN": 13.63, "PBEsol": 14.56, "LDA": 14.32, "HSE06": 13.4}, {"member": "Al0.83Sc0.17N", "r²SCAN+rVV10": 11.33, "r²SCAN": 11.35, "PBEsol": 12.1, "LDA": 11.87, "HSE06": 11.2}, {"member": "Ga0.75Sc0.25N", "r²SCAN+rVV10": 13.1, "r²SCAN": 13.16, "PBEsol": 13.87, "LDA": 13.5, "HSE06": 12.67}], "agreement": {"margin": 0.05, "all methods": {"on_each_member's_sign": {"agree": 4, "disagree": 0}, "on_each_pair's_order": {"agree": 6, "disagree": 0}}, "r²SCAN against r²SCAN+rVV10": {"on_each_member's_sign": {"agree": 4, "disagree": 0}, "on_each_pair's_order": {"agree": 6, "disagree": 0}, "mean_difference": 0.035, "mean_absolute_difference_as_percent_of_the_mean_size": 0.3, "mean_absolute_difference_in_changes_between_members_as_percent_of_their_mean_size": 1.9}, "PBEsol against r²SCAN+rVV10": {"on_each_member's_sign": {"agree": 4, "disagree": 0}, "on_each_pair's_order": {"agree": 6, "disagree": 0}, "mean_difference": 0.842, "mean_absolute_difference_as_percent_of_the_mean_size": 6.7, "mean_absolute_difference_in_changes_between_members_as_percent_of_their_mean_size": 9.4}, "LDA against r²SCAN+rVV10": {"on_each_member's_sign": {"agree": 4, "disagree": 0}, "on_each_pair's_order": {"agree": 6, "disagree": 0}, "mean_difference": 0.58, "mean_absolute_difference_as_percent_of_the_mean_size": 4.6, "mean_absolute_difference_in_changes_between_members_as_percent_of_their_mean_size": 15.0}, "HSE06 against r²SCAN+rVV10": {"on_each_member's_sign": {"agree": 4, "disagree": 0}, "on_each_pair's_order": {"agree": 6, "disagree": 0}, "mean_difference": -0.228, "mean_absolute_difference_as_percent_of_the_mean_size": 1.8, "mean_absolute_difference_in_changes_between_members_as_percent_of_their_mean_size": 12.7}}}, {"quantity": "the wurtzite phase's e33, in C/m²", "methods_and_checks": [{"for": ["Al0.75Sc0.25N", "Al0.67Sc0.33N", "Al0.83Sc0.17N"], "about": "DFT, for one domain at 0 K, from structures that the learned potential PET-MAD proposed. Each functional has its own relaxations. Against measurements, the constants e of stress-free cells in r²SCAN+rVV10 had errors of −13 to +24% (14 values) in AlN and its alloys."}, {"for": ["Ga0.75Sc0.25N"], "about": "DFT, for one domain at 0 K, from structures that the learned potential PET-MAD proposed. Each functional has its own relaxations. This quantity wasn't checked against measurements in GaN."}], "members": [{"member": "Al0.75Sc0.25N", "r²SCAN+rVV10": 2.22, "r²SCAN": 2.15, "PBEsol": 2.34, "LDA": 2.46, "HSE06": 2.23}, {"member": "Al0.67Sc0.33N", "r²SCAN+rVV10": 2.54, "r²SCAN": 2.47, "PBEsol": 2.68, "LDA": 2.8, "HSE06": 2.56}, {"member": "Al0.83Sc0.17N", "r²SCAN+rVV10": 1.96, "r²SCAN": 1.89, "PBEsol": 2.05, "LDA": 2.16, "HSE06": 1.96}, {"member": "Ga0.75Sc0.25N", "r²SCAN+rVV10": 1.57, "r²SCAN": 1.49, "PBEsol": 1.56, "LDA": 1.66, "HSE06": 1.51}], "agreement": {"margin": 0.015, "all methods": {"on_each_member's_sign": {"agree": 4, "disagree": 0}, "on_each_pair's_order": {"agree": 6, "disagree": 0}}, "r²SCAN against r²SCAN+rVV10": {"on_each_member's_sign": {"agree": 4, "disagree": 0}, "on_each_pair's_order": {"agree": 6, "disagree": 0}, "mean_difference": -0.0725, "mean_absolute_difference_as_percent_of_the_mean_size": 3.5, "mean_absolute_difference_in_changes_between_members_as_percent_of_their_mean_size": 0.9}, "PBEsol against r²SCAN+rVV10": {"on_each_member's_sign": {"agree": 4, "disagree": 0}, "on_each_pair's_order": {"agree": 6, "disagree": 0}, "mean_difference": 0.085, "mean_absolute_difference_as_percent_of_the_mean_size": 4.3, "mean_absolute_difference_in_changes_between_members_as_percent_of_their_mean_size": 15.1}, "LDA against r²SCAN+rVV10": {"on_each_member's_sign": {"agree": 4, "disagree": 0}, "on_each_pair's_order": {"agree": 6, "disagree": 0}, "mean_difference": 0.197, "mean_absolute_difference_as_percent_of_the_mean_size": 9.5, "mean_absolute_difference_in_changes_between_members_as_percent_of_their_mean_size": 17.4}, "HSE06 against r²SCAN+rVV10": {"on_each_member's_sign": {"agree": 4, "disagree": 0}, "on_each_pair's_order": {"agree": 6, "disagree": 0}, "mean_difference": -0.0075, "mean_absolute_difference_as_percent_of_the_mean_size": 1.1, "mean_absolute_difference_in_changes_between_members_as_percent_of_their_mean_size": 7.9}}}, {"quantity": "the wurtzite phase's d33 with its plane clamped, in pm/V", "methods_and_checks": [{"for": ["Al0.75Sc0.25N", "Al0.67Sc0.33N", "Al0.83Sc0.17N"], "about": "DFT, for one domain at 0 K, from structures that the learned potential PET-MAD proposed. Each functional has its own relaxations. Against measurements, the constants d of stress-free cells in r²SCAN+rVV10 had errors of −22 to +28% (9 values) in AlN and its alloys."}, {"for": ["Ga0.75Sc0.25N"], "about": "DFT, for one domain at 0 K, from structures that the learned potential PET-MAD proposed. Each functional has its own relaxations. This quantity wasn't checked against measurements in GaN."}], "members": [{"member": "Al0.75Sc0.25N", "r²SCAN+rVV10": 8.89, "r²SCAN": 8.55, "PBEsol": 10.36, "LDA": 10.59, "HSE06": 8.99}, {"member": "Al0.67Sc0.33N", "r²SCAN+rVV10": 12.07, "r²SCAN": 11.64, "PBEsol": 14.23, "LDA": 14.46, "HSE06": 12.3}, {"member": "Al0.83Sc0.17N", "r²SCAN+rVV10": 6.99, "r²SCAN": 6.7, "PBEsol": 8.03, "LDA": 8.2, "HSE06": 7.05}, {"member": "Ga0.75Sc0.25N", "r²SCAN+rVV10": 6.03, "r²SCAN": 5.71, "PBEsol": 6.33, "LDA": 6.4, "HSE06": 5.74}], "agreement": {"margin": 0.05, "all methods": {"on_each_member's_sign": {"agree": 4, "disagree": 0}, "on_each_pair's_order": {"agree": 6, "disagree": 0}}, "r²SCAN against r²SCAN+rVV10": {"on_each_member's_sign": {"agree": 4, "disagree": 0}, "on_each_pair's_order": {"agree": 6, "disagree": 0}, "mean_difference": -0.345, "mean_absolute_difference_as_percent_of_the_mean_size": 4.1, "mean_absolute_difference_in_changes_between_members_as_percent_of_their_mean_size": 2.2}, "PBEsol against r²SCAN+rVV10": {"on_each_member's_sign": {"agree": 4, "disagree": 0}, "on_each_pair's_order": {"agree": 6, "disagree": 0}, "mean_difference": 1.24, "mean_absolute_difference_as_percent_of_the_mean_size": 14.6, "mean_absolute_difference_in_changes_between_members_as_percent_of_their_mean_size": 30.0}, "LDA against r²SCAN+rVV10": {"on_each_member's_sign": {"agree": 4, "disagree": 0}, "on_each_pair's_order": {"agree": 6, "disagree": 0}, "mean_difference": 1.42, "mean_absolute_difference_as_percent_of_the_mean_size": 16.7, "mean_absolute_difference_in_changes_between_members_as_percent_of_their_mean_size": 32.7}, "HSE06 against r²SCAN+rVV10": {"on_each_member's_sign": {"agree": 4, "disagree": 0}, "on_each_pair's_order": {"agree": 6, "disagree": 0}, "mean_difference": 0.025, "mean_absolute_difference_as_percent_of_the_mean_size": 2.0, "mean_absolute_difference_in_changes_between_members_as_percent_of_their_mean_size": 8.0}}}, {"quantity": "the wurtzite phase's thickness coupling kt², in %", "methods_and_checks": [{"for": ["Al0.75Sc0.25N", "Al0.67Sc0.33N", "Al0.83Sc0.17N"], "about": "DFT, for one domain at 0 K, from structures that the learned potential PET-MAD proposed. Each functional has its own relaxations. Against measurements, the coupling of stress-free cells in r²SCAN+rVV10 had errors of −4 to +94% (7 values) in AlN and its alloys."}, {"for": ["Ga0.75Sc0.25N"], "about": "DFT, for one domain at 0 K, from structures that the learned potential PET-MAD proposed. Each functional has its own relaxations. This quantity wasn't checked against measurements in GaN."}], "members": [{"member": "Al0.75Sc0.25N", "r²SCAN+rVV10": 15.1, "r²SCAN": 14.1, "PBEsol": 16.9, "LDA": 18.2, "HSE06": 15.4}, {"member": "Al0.67Sc0.33N", "r²SCAN+rVV10": 20.3, "r²SCAN": 19.2, "PBEsol": 22.8, "LDA": 24.2, "HSE06": 21.0}, {"member": "Al0.83Sc0.17N", "r²SCAN+rVV10": 12.0, "r²SCAN": 11.2, "PBEsol": 13.3, "LDA": 14.4, "HSE06": 12.2}, {"member": "Ga0.75Sc0.25N", "r²SCAN+rVV10": 7.6, "r²SCAN": 6.8, "PBEsol": 7.4, "LDA": 8.2, "HSE06": 7.2}], "agreement": {"margin": 0.15, "all methods": {"on_each_member's_sign": {"agree": 4, "disagree": 0}, "on_each_pair's_order": {"agree": 6, "disagree": 0}}, "r²SCAN against r²SCAN+rVV10": {"on_each_member's_sign": {"agree": 4, "disagree": 0}, "on_each_pair's_order": {"agree": 6, "disagree": 0}, "mean_difference": -0.925, "mean_absolute_difference_as_percent_of_the_mean_size": 6.7, "mean_absolute_difference_in_changes_between_members_as_percent_of_their_mean_size": 2.7}, "PBEsol against r²SCAN+rVV10": {"on_each_member's_sign": {"agree": 4, "disagree": 0}, "on_each_pair's_order": {"agree": 6, "disagree": 0}, "mean_difference": 1.35, "mean_absolute_difference_as_percent_of_the_mean_size": 10.5, "mean_absolute_difference_in_changes_between_members_as_percent_of_their_mean_size": 20.9}, "LDA against r²SCAN+rVV10": {"on_each_member's_sign": {"agree": 4, "disagree": 0}, "on_each_pair's_order": {"agree": 6, "disagree": 0}, "mean_difference": 2.5, "mean_absolute_difference_as_percent_of_the_mean_size": 18.2, "mean_absolute_difference_in_changes_between_members_as_percent_of_their_mean_size": 25.7}, "HSE06 against r²SCAN+rVV10": {"on_each_member's_sign": {"agree": 4, "disagree": 0}, "on_each_pair's_order": {"agree": 6, "disagree": 0}, "mean_difference": 0.2, "mean_absolute_difference_as_percent_of_the_mean_size": 2.9, "mean_absolute_difference_in_changes_between_members_as_percent_of_their_mean_size": 8.3}}}, {"quantity": "the wurtzite phase's C33, in GPa", "methods_and_checks": [{"for": ["Al0.75Sc0.25N", "Al0.67Sc0.33N", "Al0.83Sc0.17N"], "about": "DFT, for one domain at 0 K, from structures that the learned potential PET-MAD proposed. Each functional has its own relaxations. Against measurements, the stiffness of stress-free cells in r²SCAN+rVV10 had errors of −16 to +14% (19 values) in AlN and its alloys."}, {"for": ["Ga0.75Sc0.25N"], "about": "DFT, for one domain at 0 K, from structures that the learned potential PET-MAD proposed. Each functional has its own relaxations. Against measurements, the stiffness of stress-free cells in r²SCAN+rVV10 had errors of −2 to +5% (5 values) in GaN."}], "members": [{"member": "Al0.75Sc0.25N", "r²SCAN+rVV10": 250.0, "r²SCAN": 251.0, "PBEsol": 226.0, "LDA": 233.0, "HSE06": 248.0}, {"member": "Al0.67Sc0.33N", "r²SCAN+rVV10": 211.0, "r²SCAN": 212.0, "PBEsol": 188.0, "LDA": 194.0, "HSE06": 208.0}, {"member": "Al0.83Sc0.17N", "r²SCAN+rVV10": 280.0, "r²SCAN": 281.0, "PBEsol": 255.0, "LDA": 263.0, "HSE06": 278.0}, {"member": "Ga0.75Sc0.25N", "r²SCAN+rVV10": 261.0, "r²SCAN": 261.0, "PBEsol": 246.0, "LDA": 259.0, "HSE06": 264.0}], "agreement": {"margin": 1.5, "all methods": {"on_each_member's_sign": {"agree": 4, "disagree": 0}, "on_each_pair's_order": {"agree": 6, "disagree": 0}}, "r²SCAN against r²SCAN+rVV10": {"on_each_member's_sign": {"agree": 4, "disagree": 0}, "on_each_pair's_order": {"agree": 6, "disagree": 0}, "mean_difference": 0.75, "mean_absolute_difference_as_percent_of_the_mean_size": 0.3, "mean_absolute_difference_in_changes_between_members_as_percent_of_their_mean_size": 1.4}, "PBEsol against r²SCAN+rVV10": {"on_each_member's_sign": {"agree": 4, "disagree": 0}, "on_each_pair's_order": {"agree": 6, "disagree": 0}, "mean_difference": -21.8, "mean_absolute_difference_as_percent_of_the_mean_size": 8.7, "mean_absolute_difference_in_changes_between_members_as_percent_of_their_mean_size": 14.2}, "LDA against r²SCAN+rVV10": {"on_each_member's_sign": {"agree": 4, "disagree": 0}, "on_each_pair's_order": {"agree": 6, "disagree": 0}, "mean_difference": -13.2, "mean_absolute_difference_as_percent_of_the_mean_size": 5.3, "mean_absolute_difference_in_changes_between_members_as_percent_of_their_mean_size": 20.6}, "HSE06 against r²SCAN+rVV10": {"on_each_member's_sign": {"agree": 4, "disagree": 0}, "on_each_pair's_order": {"agree": 6, "disagree": 0}, "mean_difference": -1.0, "mean_absolute_difference_as_percent_of_the_mean_size": 1.0, "mean_absolute_difference_in_changes_between_members_as_percent_of_their_mean_size": 8.3}}}]}